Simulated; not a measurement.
{"property": "binding of a point defect to a dislocation", "host": "InP", "host_structure": "zinc-blende", "dislocation": "perfect 60° dislocation", "burgers_vector": "1/2⟨110⟩, 4.18 Å long", "line": "⟨110⟩", "glide_plane": "{111}", "core": "P core", "form": "glide set, with a 5/7 ring and a single period (rings as seen along the line)", "defect": "N in place of P", "series": ["Substitutes for P, and its vacancy, at the perfect 60° dislocation (P core) in InP, by defect", "N in place of P at the dislocations of InP, by dislocation"], "definition": "The defect's energy in the perfect crystal less that at its best place found at the core, each over the same cell without it, so that a positive value means attraction. The defect is defined by the atoms added and removed, and may take any shape. The main value has the Fermi level 63% of the way up each method's own gap, which is about as near to the middle as the clean cores stay neutral in HSE06, and on each side the charge that HSE06 makes stable there, among those found. The cores' own bands keep their filling.", "cell": "A periodic cell of 576 atoms, 16.7 Å long along the line, has two straight dislocations of opposite sign. Each lies 20 Å from the nearest other, and the cell was strained to cancel its mean stress, except along the line. They were begun undissociated, and the cell is too small for widely split partials. The two cores are chemically unlike, and can carry opposite charges, which shifts each one's electrostatic potential. One dislocation takes the defect.", "method": "Plane-wave PAW DFT in our DFT code, at 0 K, with no vibrations or spin–orbit coupling. Every run has a cutoff of 330 eV (the middle of its fade, and below the program's default for many elements) and Gaussian smearing of 0.01 eV. r²SCAN relaxed the structures, at its own lattice. The values in HSE06 and a dielectric-dependent r²SCAN hybrid (10.3% exact exchange, which is 1/ε∞ in r²SCAN) are single points on those. Each supercell's energy follows our DFT code's search for lower electronic states, magnetic ones included. The reference is a perfect supercell of 576 atoms with the same length along the line. Forces are under 0.02 eV/Å, at the k-point (¼, ¼, ¼). Charged cells have Kumagai and Oba's correction, with r²SCAN's static permittivity (a mean of 12.7), and the two cells are aligned by the potential at the atoms farthest from the cores. A charge counts only where our own test finds its carriers bound to the defect, and not spread through the cell or along a core. A carrier that only a hybrid's own relaxation would trap is missed.", "search": "At the core the learned potential PET-MAD made 57 relaxations, from unlike sites and from random leaps. At each charge of the main search another learned potential relaxed 37 starts. DFT relaxed 23 structures: the lowest of those and some sites picked for their strain or bonding, and at other charges its own lowest and some with a bond opened. The perfect crystal was searched likewise, with 5 in DFT.", "known_errors": "This kind of calculation missed its small check against measurements. In Si, r²SCAN binds neutral O 44% and neutral B 90% more strongly than measured, and neutral Au 53% more weakly, though measurements average over sites. A weaker check of sites, mostly against images of nitride alloys, passed with 9 of 10: in eight cases in GaN, AlN and diamond (four from one experiment) r²SCAN puts the solute on the observed side of the core, as its size alone would, and in GaN it picks the dislocation that gathers more Al, but not the one that gathers more Mg. Binding energies in other hosts, and the charge levels, are unchecked. In 15 repeats, a cell with 1.8 times the atoms changed r²SCAN's binding by 0.025 eV (3%) on average, and by up to 0.08 eV (20%) for a charged dopant in GaAs. In 5, a longer line changed it by 0.016 eV (1%) on average. In 29 random cases, two searches from different seeds, one twice as wide and neither with exchanges of atoms, gave main values within 0.05 eV in 25. For a vacancy and an interstitial in SiC they differed by 0.6 and 0.7 eV (19 and 66%). In 6 cases the energy at some charge differed by over 0.1 eV, so the other charges and the levels are less sure. On 67 bindings in 14 semiconductors, r²SCAN in VASP differed by 0.024 eV (2%) on average, and at most by 0.18 eV (43%), for Cu in InP. That leaves out five in which VASP ended in another spin state, and those in which it gave no value. In 58 tests of r²SCAN, PBEsol and RPBE on small cells, these settings gave forces within 0.5% of those at 600 eV with the default cores.", "charge": {"at_the_core": 0, "in_the_perfect_crystal": 0}, "binding_energy_eV": {"r²SCAN": 0.83, "HSE06": 0.89, "dielectric-dependent r²SCAN hybrid": 0.89}, "agreement": "All find attraction. They span 0.06 eV, or 7% of their mean size.", "by_charge": {"+2": {"r²SCAN at the core": "4 In at 2.18–2.21 Å, 0.0 μB, but not stable while the clean core is neutral, so the core itself may hold these carriers", "r²SCAN in the perfect crystal": "leaves holes in a band"}, "+1": {"r²SCAN at the core": "4 In at 2.18–2.21 Å, 1.0 μB, but not stable while the clean core is neutral, so the core itself may hold these carriers", "r²SCAN in the perfect crystal": "not calculated"}, "0": {"r²SCAN at the core": "4 In at 2.17–2.22 Å, 0.0 μB", "r²SCAN in the perfect crystal": "4 In at 2.25 Å, 0.0 μB", "binding_eV": {"r²SCAN": 0.83, "HSE06": 0.89}}, "−1": {"r²SCAN at the core": "not calculated", "r²SCAN in the perfect crystal": "4 In at 2.24 Å, 0.9 μB, and metastable, as freeing carriers to a band gains 0.40 eV"}, "−2": {"r²SCAN at the core": "leaves electrons in a band", "r²SCAN in the perfect crystal": "leaves electrons in a band"}}, "charge_levels": {"about": "Transitions between the charges that count, in eV above the perfect crystal's valence edge, so with no shallow, hydrogen-like ones. HSE06 has only the charges that r²SCAN makes stable, or nearly so, in or near its gap, at the core or in the crystal. The core's are given only within the window in which the clean core stays neutral, as judged by the clean array's bands and by opening or forming a bond to trap two carriers, with like trials of one.", "r²SCAN": {"crystal's_gap": 1.03, "in_the_perfect_crystal": "none found", "window": [0.53, 0.89], "at_the_core": "none found", "binding_eV_with_the_Fermi_level_at_the_window's_ends": [0.84, 0.83]}, "HSE06": {"crystal's_gap": 1.36, "in_the_perfect_crystal": "none found", "window": [0.81, 1.2], "at_the_core": "none found", "binding_eV_with_the_Fermi_level_at_the_window's_ends": [0.89, 0.89]}}, "by_place": {"about": "r²SCAN's binding at each unlike place that it relaxed, with the charge 0 there and in the perfect crystal.", "columns": ["x from the core's middle (Å)", "y", "the clean site's volume (% over the crystal's)", "nearest atoms", "binding (eV)"], "rows": [[-0.6, -3.4, -7.0, "4 In at 2.17–2.22 Å", 0.83], [1.0, -0.3, 1.0, "1 P + 2 In at 1.67–2.19 Å", 0.68], [-4.1, -3.2, -5.3, "4 In at 2.20–2.22 Å", 0.55], [-0.6, -3.4, -7.0, "4 In at 2.18–2.21 Å", 0.36], [-1.0, -0.1, -9.4, "1 P + 3 In at 1.80–2.34 Å", 0.21], [11.0, 10.5, -0.1, "4 In at 2.24–2.25 Å", 0.01, "between the dislocations"], [-1.3, 3.6, 6.7, "4 In at 2.26–2.37 Å", -0.55]]}, "structures_in_r²SCAN": {"about": "Of the main states. Atoms are given in Å from the guest, with z along the line, and at the core y normal to {111}. The crystal's nearest neighbours are 2.56 Å apart. A Löwdin charge depends on its basis, and suits only a comparison of the two places.", "clean_core": {"period_ang": 4.18, "in_8.35_ang_of_line": {"rings_of_3_4_5_or_7_atoms": {"5": 2, "7": 6}, "atoms_without_their_four_usual_neighbours": {"P bonded to 2 In and 1 P": 2, "P bonded to 3 In and 1 P": 2}}, "shortest_and_longest_bonds_ang": {"In–P": [2.49, 2.72], "P–P": [2.21, 2.21]}, "least_and_greatest_bond_angle_deg": [83, 136]}, "at_the_core": {"ang_from_the_core's_middle": 3.5, "side": "the extra half-plane's (compressed)", "clean_site's_Voronoi_volume_percent_over_the_crystal's": -7.0, "clean_site's_neighbours": {"In": 4}, "electron's_potential_energy_at_the_clean_site_over_the_far_atoms'_eV": 0.48, "nearest_atoms": "4 In at 2.17–2.22 Å", "ang_off_its_site": 0.09, "host_atoms_that_moved_over_0.3_bonds": 0, "Lowdin_charge_e": -0.83, "moment_added_to_the_cell_muB": 0.0, "atoms": ["N 0.00 0.00 0.00", "In 0.00 -2.17 -0.07", "In -0.99 0.81 -1.78", "In 2.01 0.88 -0.23", "In -0.89 0.78 1.88", "P -0.34 3.29 -1.57", "P 1.56 3.38 -0.46", "P 3.31 0.11 1.79", "P -3.42 0.16 -1.86", "P 1.14 -3.22 1.94", "P -2.35 -3.15 0.04", "P -3.35 0.18 2.20", "P 1.15 -3.22 -2.13", "P -0.06 -0.02 -4.03", "P 3.33 0.13 -2.33", "P -0.29 3.27 2.48", "P -0.07 -0.03 4.14"]}, "in_the_perfect_crystal": {"nearest_atoms": "4 In at 2.25 Å", "ang_off_its_site": 0.0, "host_atoms_that_moved_over_0.3_bonds": 0, "Lowdin_charge_e": -0.81, "moment_added_to_the_cell_muB": 0.0, "relaxation_volume_from_the_cell's_pressure_ang3": -25.2, "atoms": ["N 0.00 0.00 0.00", "In 0.00 -2.25 0.00", "In 2.12 0.75 0.00", "In -1.06 0.75 1.84", "In -1.06 0.75 -1.84", "P -1.18 3.33 -2.04", "P -1.18 3.33 2.04", "P 1.18 -3.33 -2.04", "P -3.53 0.00 -2.04", "P -3.53 0.00 2.04", "P 3.53 0.00 -2.04", "P 3.53 0.00 2.04", "P 1.18 -3.33 2.04", "P 2.36 3.33 0.00", "P -2.35 -3.33 0.00", "P 0.00 0.00 4.09", "P 0.00 0.00 -4.09"]}}, "run_times": ["r²SCAN relaxation of the host alone in the dipole's cell, with a search for lower electronic states, in our DFT code (576 atoms): 53 s on one H200.", "a search of a defect's sites and shapes, with the learned potential PET-MAD, 2 runs (576 atoms): 186 to 343 s each on 16 vCPUs (AMD EPYC, Intel Xeon).", "r²SCAN relaxation of the defect in the dipole's cell, with a search for lower electronic states, in our DFT code, 23 runs (576 atoms): 51 to 393 s each on one H100.", "relaxations with a learned potential, and not DFT, 8 runs (576 atoms): 3 to 8 s each on one shared H100.", "r²SCAN relaxation of the host after the guest has left, in the dipole's cell, with a search for lower electronic states, in our DFT code, 5 runs (576 atoms): 53 to 75 s each on one H100.", "HSE06 single point of the defect in the dipole's cell, with a search for lower electronic states, in our DFT code, 3 runs (576 atoms): 118 to 129 s each on one H100.", "HSE06 single point of the host alone in the dipole's cell, with a search for lower electronic states, in our DFT code (576 atoms): 116 s on one H100.", "r²SCAN relaxation of carriers that the clean core traps, in the dipole's cell, with a search for lower electronic states, in our DFT code (576 atoms): 379 s on one H200.", "HSE06 single point of carriers that the clean core traps, in the dipole's cell, with a search for lower electronic states, in our DFT code (576 atoms): 240 s on one H200.", "r²SCAN relaxation of carriers that the clean core traps, in the dipole's cell, with a search for lower electronic states, in our DFT code, 7 runs (576 atoms): 55 to 415 s each on one H100.", "HSE06 single point of carriers that the clean core traps, in the dipole's cell, with a search for lower electronic states, in our DFT code, 2 runs (576 atoms): 127 to 142 s each on one H100.", "dielectric-dependent r²SCAN hybrid single point of the defect in the dipole's cell, with a search for lower electronic states, in our DFT code (576 atoms): 152 s on one H100.", "dielectric-dependent r²SCAN hybrid single point of the host alone in the dipole's cell, with a search for lower electronic states, in our DFT code (576 atoms): 153 s on one H100.", "r²SCAN relaxation of the host alone in the perfect supercell, with a search for lower electronic states, in our DFT code (576 atoms): 46 s on one H100.", "r²SCAN relaxation of the defect in the perfect supercell, with a search for lower electronic states, in our DFT code, 5 runs (576 atoms): 49 to 78 s each on one H100.", "HSE06 single point of the defect in the perfect supercell, with a search for lower electronic states, in our DFT code (576 atoms): 132 s on one H100.", "HSE06 single point of the host alone in the perfect supercell, with a search for lower electronic states, in our DFT code (576 atoms): 111 s on one H200.", "dielectric-dependent r²SCAN hybrid single point of the defect in the perfect supercell, with a search for lower electronic states, in our DFT code (576 atoms): 168 s on one H100.", "dielectric-dependent r²SCAN hybrid single point of the host alone in the perfect supercell, with a search for lower electronic states, in our DFT code (576 atoms): 148 s on one H200."]}